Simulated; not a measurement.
{"formula": "La2In3Al", "space_group": "Fmmm", "property": "relaxed structure and formation energy", "method": {"name": "r²SCAN", "program": "dft", "known_error": "On alloys and other crystals with few anions or none in our tests, it missed measured formation enthalpies by 0.05 eV per atom and volumes by 1.5% on average. Its competing phases and elements may have used any of our builds. Put on one zero, their energies agreed within 0.13 meV per atom in nine of ten, but about one magnetic run in fifty ended in another state."}, "notes": ["DFT took every step of the relaxation. No distortion of lower symmetry was looked for, except any that an order of spins or orbitals brings, so the crystal may be unstable against one.", "The hull is built from a list of measured and predicted phases of these elements, in the same method. Most of those were relaxed by a learned potential and then loosely by DFT, which in a few left the potential's cell as it was.", "The states at the Fermi level are averaged over about 0.1 eV.", "A label such as La1 counts that element's sites, in the structure's order.", "The formation energy is relative to double hcp La, tetragonal In and fcc Al.", "Our list of phases has no other structure of this formula, so none was compared."], "structure": {"cell": {"a": 8.066, "b": 9.707, "c": 16.814}, "sites": [["La", "8f", 0.25, 0.25, 0.25], ["La", "8g", 0.2474, 0, 0], ["In", "8i", 0, 0, 0.1703], ["In", "16m", 0, 0.2439, 0.4149], ["Al", "8i", 0, 0, 0.3335]], "relaxed_in": "r²SCAN", "before_relaxation": {"source": "a calculated one from the Alexandria database", "space_group": "Fmmm", "cell": {"a": 7.834, "b": 9.823, "c": 17.04}, "sites": [["La", "8f", 0.25, 0.25, 0.25], ["La", "8g", 0.2475, 0, 0], ["In", "8i", 0, 0, 0.1702], ["In", "16m", 0, 0.2438, 0.4148], ["Al", "8i", 0, 0, 0.3335]]}}, "values": {"formation_energy_eV_per_atom": -0.611, "energy_above_hull_meV_per_atom": 27, "cohesive_energy_eV_per_atom": 3.72, "band_gap_eV": 0.0, "states_at_fermi_level_per_eV_per_atom": 0.49, "unenhanced_sommerfeld_coefficient_mJ_per_K2_per_mol_of_atoms": 1.15, "density_g_per_cm3": 6.55, "volume_Å3_per_atom": 27.43, "magnetic_order": "none", "dimensions_of_bonding": 3, "is_polar": false, "nearest_neighbours_Å": {"In–Al": 2.73, "La–In": 3.43}, "neighbours": {"La1": "8 In at 3.43 Å, 4 Al at 3.45 Å and 2 La at 4.03 Å", "La2": "10 In (4 at 3.44 and 6 at 3.49 Å), 2 Al at 3.46 Å and 2 La at 3.99 and 4.07 Å", "In1": "1 Al at 2.74 Å, 2 In at 2.87 Å and 6 La (4 at 3.43 and 2 at 3.49 Å)", "In2": "1 Al at 2.73 Å, 2 In at 2.86 and 2.87 Å and 6 La (2 at 3.43, 2 at 3.44 and 2 at 3.49 Å)", "Al": "3 In (2 at 2.73 and 1 at 2.74 Å) and 6 La (4 at 3.45 and 2 at 3.46 Å)"}, "lowest_mixture_of_other_formulas": [{"formula": "LaIn2", "space_group": "Imma", "share_of_atoms": 0.75, "formation_energy_eV_per_atom": -0.67, "structure_is_from": "the Materials Project"}, {"formula": "LaAl2", "space_group": "Fd-3m", "share_of_atoms": 0.25, "formation_energy_eV_per_atom": -0.541, "structure_is_from": "the Materials Project"}], "energy_above_that_mixture_meV_per_atom": 27, "lower_form_from_a_second_start": {"space_group": "Fmmm", "cell": {"a": 9.022, "b": 9.367, "c": 16.24}, "sites": [["La", "8f", 0.25, 0.25, 0.25], ["La", "8g", 0.2474, 0, 0], ["In", "8i", 0, 0, 0.1706], ["In", "16m", 0, 0.2436, 0.4148], ["Al", "8i", 0, 0, 0.3332]]}}, "notes_on_the_results": {"notes": ["Started from a learned potential's guess instead, DFT relaxes the crystal into another form, with space group Fmmm and 28.59 Å³ per atom, which is 7 meV per atom lower, and which the energy above the hull doesn't count.", "Neighbours in that form: La1 has 8 In at 3.50 Å and 4 Al at 3.52 Å. La2 has 10 In (4 at 3.51 and 6 at 3.56 Å) and 2 Al at 3.54 Å. In1 has 1 Al at 2.64 Å, 2 In at 2.77 Å and 6 La (4 at 3.50 and 2 at 3.56 Å). In2 has 1 Al at 2.64 Å, 2 In at 2.77 Å and 6 La (2 at 3.50, 2 at 3.51 and 2 at 3.56 Å). Al has 3 In at 2.64 Å and 6 La (4 at 3.52 and 2 at 3.54 Å).", "The other values and the later notes are of the crystal, and not of that form.", "No lower state came from starting with parallel or opposed spins."]}, "run_times": {"relaxation_and_ground_state": ["The learned potential PET-MAD, first guess at the structure, which DFT may not use (12 atoms): 14 s on 4 vCPUs (AMD EPYC).", "r²SCAN single point, 8 runs (12 atoms): from 12 s (128 k-points, light settings) to 31 s (252 k-points) on 4 vCPUs (AMD EPYC), summing to 2.6 min.", "r²SCAN single point, 17 runs: from 9 s (12 atoms, 135 k-points, spin-polarised, light settings) to 23 s (24 atoms, 64 k-points, spin-polarised, light settings) on 16 vCPUs, summing to 4.1 min.", "r²SCAN relaxation, 4 runs (12 atoms): from 13 s (128 k-points, 5 steps) to 18 s (252 k-points, 4 steps) on 16 vCPUs (AMD EPYC), summing to 62 s.", "r²SCAN relaxation (12 atoms, 48 k-points, 4 steps): 19 s on 4 vCPUs (AMD EPYC).", "r²SCAN single point with band energies (12 atoms, 189 k-points, bands at 137 k-points): 21 s on 16 vCPUs (AMD EPYC).", "Together these used 1.7 vCPU-hours."]}}